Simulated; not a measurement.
{"formula": "SrCdTi2O6", "space_group": "C2/c", "property": "relaxed structure and formation energy", "method": {"name": "r²SCAN", "program": "dft", "known_error": "On oxides and halides in our tests, it missed measured formation enthalpies by 0.07 eV per atom and volumes by 1% on average. Its competing phases and elements may have used any of our builds. Put on one zero, their energies agreed within 0.13 meV per atom in nine of ten, but about one magnetic run in fifty ended in another state."}, "notes": ["A learned potential took the relaxation's first steps, and DFT finished it. No distortion of lower symmetry was looked for, except any that an order of spins or orbitals brings, so the crystal may be unstable against one.", "The hull is built from a list of measured and predicted phases of these elements, in the same method. Most of those were relaxed by a learned potential and then loosely by DFT, which in a few left the potential's cell as it was.", "In our tests the cohesive energies of 22 transition metals missed by 0.4 eV per atom on average, and a compound carries its elements' errors in proportion.", "A label such as O1 counts that element's sites, in the structure's order.", "The formation energy is relative to fcc Sr (ferromagnetic in r²SCAN, unlike the real metal; the moments lower that metal by about 8 meV per Sr atom), hcp Cd, ω-Ti (lower in r²SCAN than its usual form) and O₂ molecules.", "Our list of phases has no other structure of this formula, so none was compared.", "In a wide-gap oxide of Ti, V, Nb, Ta, Mo or W, the gap in r²SCAN is typically 0 to 15% below the measured edge of absorption, by our tests."], "structure": {"cell": {"a": 9.336, "b": 11.124, "c": 6.507, "beta": 115.62}, "sites": [["Sr", "4e", 0, 0.1045, 0.25], ["Cd", "4e", 0, 0.7842, 0.25], ["Ti", "8f", 0.1467, 0.426, 0.1862], ["O", "8f", 0.1073, 0.2729, 0.096], ["O", "8f", 0.1151, 0.4618, 0.4522], ["O", "8f", 0.139, 0.0717, 0.6745]], "relaxed_in": "r²SCAN", "before_relaxation": {"source": "a calculated one from the Alexandria database", "space_group": "C2/c", "cell": {"a": 9.498, "b": 11.256, "c": 6.553, "beta": 115.46}, "sites": [["Sr", "4e", 0, 0.1039, 0.25], ["Cd", "4e", 0, 0.7853, 0.25], ["Ti", "8f", 0.1466, 0.4261, 0.1861], ["O", "8f", 0.1047, 0.2734, 0.0967], ["O", "8f", 0.115, 0.4638, 0.451], ["O", "8f", 0.1405, 0.0716, 0.6749]]}}, "values": {"formation_energy_eV_per_atom": -2.911, "energy_above_hull_meV_per_atom": 89, "cohesive_energy_eV_per_atom": 5.84, "band_gap_eV": 3.7, "gap_is_direct": false, "least_direct_gap_eV": 3.93, "density_g_per_cm3": 4.27, "volume_Å3_per_atom": 15.23, "magnetic_order": "none", "dimensions_of_bonding": 3, "is_polar": false, "nearest_neighbours_Å": {"Ti–O": 1.79, "Cd–O": 2.13, "Sr–O": 2.51}, "neighbours": {"Sr": "6 O (2 at 2.51, 2 at 2.52 and 2 at 2.53 Å) [2 more O at 3.35 Å]", "Cd": "4 O (2 at 2.13 and 2 at 2.25 Å) [CdO₄, with angles of 89, 92, 113 and 145°]", "Ti": "5 O (4 at 1.79 to 1.92 and 1 at 2.24 Å) [distorted TiO₅ trigonal bipyramid]", "O1": "1 Ti at 1.79 Å, 1 Cd at 2.13 Å (Ti–O–Cd 125°) and 1 Sr at 2.53 Å", "O2": "3 Ti (1 at 1.89, 1 at 1.92 and 1 at 2.24 Å, the nearest two 146° apart)", "O3": "1 Ti at 1.80 Å, 1 Cd at 2.25 Å and 2 Sr at 2.51 and 2.52 Å"}, "shortest_distances_of_other_pairs_Å": {"Ti–Ti": 3.19, "Cd–Ti": 3.47, "Sr–Cd": 3.48, "Sr–Ti": 3.72, "Sr–Sr": 4.0}, "lowest_mixture_of_other_formulas": [{"formula": "CdTiO3", "space_group": "R-3", "share_of_atoms": 0.5, "formation_energy_eV_per_atom": -2.547, "structure_is_from": "the Materials Project"}, {"formula": "SrTiO3", "space_group": "I4/mcm", "share_of_atoms": 0.5, "formation_energy_eV_per_atom": -3.454, "structure_is_from": "the Materials Project"}], "energy_above_that_mixture_meV_per_atom": 89}, "notes_on_the_results": {"notes": ["Through its 6 O, Sr shares edges with 2 Sr and 3 Cd, and corners with 6 Ti. Through its 4 O, Cd shares edges with 3 Sr, and corners with 4 Ti. Through its 5 O, Ti shares edges with 2 Ti, and corners with 3 Sr, 2 Cd and 2 Ti (Ti–O–Ti 146°).", "No moments survive from a start with parallel spins.", "The band gap is indirect, from the zone-boundary point k = (0, 1, 0) to Γ. The least direct gap lies at a point near k = (0.1, 0, −0.05). Here k is in the reciprocal axes of the conventional cell."]}, "run_times": {"relaxation_and_ground_state": ["The learned potential PET-MAD, first guess at the structure, which DFT may not use (20 atoms): 12 s on 4 vCPUs (AMD EPYC).", "r²SCAN single point (20 atoms, 36 k-points, spin-polarised): 38 s on 4 vCPUs (Intel Xeon).", "r²SCAN single point (20 atoms, 150 k-points): 18 s on 16 vCPUs (Intel Xeon).", "r²SCAN relaxation (20 atoms, 36 k-points, 6 steps): 7 s on 16 vCPUs (AMD EPYC).", "r²SCAN single point with band energies, 3 runs (20 atoms, 36 k-points): from 8 s (bands at 30 k-points) to 23 s (bands at 88 k-points) on 16 vCPUs (Intel Xeon), summing to 39 s.", "Together these used 20 vCPU-minutes."]}}